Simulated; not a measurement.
{"formula": "Ca3Mg4", "space_group": "I4/mmm", "property": "electric field gradients and quadrupole couplings", "method": {"name": "r²SCAN", "program": "dft", "known_error": "In our tests on 74 crystals, 83 quadrupole couplings of various elements lay typically 10% from the measured ones, and within 25% four times in five, though small ones can be far off."}, "notes": ["The gradients are for atoms at rest. Vzz is the tensor's principal value of largest size. A coupling is the size of eQVzz/h, for the isotope's tabulated quadrupole moment Q (Stone, IAEA, INDC(NDS)-0833, 2021). A site's number counts its element's sites in the structure's order."], "caution": "Some of these results are doubtful; see the notes after them.", "values": {"sites": {"Ca1": {"Vzz_1e21_V_per_m2": -0.56, "asymmetry": 0.0, "isotope": "43Ca", "quadrupole_coupling_size_MHz": 0.557, "highest_NQR_line_MHz": 0.119}, "Ca2": {"Vzz_1e21_V_per_m2": -0.51, "asymmetry": 0.0, "isotope": "43Ca", "quadrupole_coupling_size_MHz": 0.507, "highest_NQR_line_MHz": 0.109}, "Mg1": {"Vzz_1e21_V_per_m2": -0.13, "asymmetry": 0.0, "Vzz_axis": "along c", "isotope": "25Mg", "quadrupole_coupling_size_MHz": 0.633, "highest_NQR_line_MHz": 0.19}, "Mg2": {"Vzz_1e21_V_per_m2": -0.04}}}, "structure": {"cell": {"a": 3.721, "c": 30.558}, "sites": [["Ca", "2a", 0, 0, 0], ["Ca", "4e", 0, 0, 0.2992], ["Mg", "4e", 0, 0, 0.1269], ["Mg", "4e", 0, 0, 0.4264]], "relaxed_in": "r²SCAN", "starting_structure": "a calculated one from the Alexandria database"}, "ground_state": {"method": "r²SCAN", "program": "dft", "energy_above_hull_meV_per_atom": 67, "magnetic_order": "none"}, "notes_on_the_results": {"notes": ["At Mg2, a coarser mesh of k-points changes the gradient by 19%.", "At Ca1 and Ca2, a coarser mesh of k-points may change the gradient by up to a quarter, or by 0.04 × 10²¹ V/m² where it is small.", "At Mg2 the asymmetry comes out as 0.00, with Vzz along c, and 25Mg's coupling and highest NQR line as 0.177 and 0.053 MHz. Only Vzz is given as a value, and it shows only that the gradient is near zero, since in a metal so small a one may be mostly the k-mesh's noise."]}, "run_times": {"this_property": ["r²SCAN single point with electric field gradients (7 atoms, 2,048 k-points): 9 s on 16 vCPUs (AMD EPYC).", "r²SCAN single point with electric field gradients (7 atoms, 1,152 k-points): 21 s on 4 vCPUs (AMD EPYC).", "Together these used 3.8 vCPU-minutes."]}}